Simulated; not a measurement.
{"formula": "Hf2ZrRu3", "space_group": "P4/mmm", "property": "optical response and colour of a metal", "method": {"name": "r²SCAN", "program": "dft", "known_error": "In our tests on 21 metals, its reflectance near 633 nm missed the measured one by 4 percentage points in the median, but by 19 to 28 in copper, TiN and AuAl₂, and in an earlier test by 38 in VN."}, "notes": ["The spectrum is that of independent particles, without local fields or spin–orbit coupling. The free electrons' damping isn't calculated, but taken as 0.1 eV. The transitions between bands are smeared by 0.1 eV, and their lifetimes, which would smooth peaks and dips, are left out.", "A reflectance is a flat surface's at normal incidence, and the colour is that of its mirror reflection in daylight. They and ε are means over polarisations. The film is free-standing and has that mean ε, and the sunlight is AM1.5G. The sphere is far smaller than the wavelength, and a value for a range is a mean over photon energy.", "The lowest plasmon is taken as the first energy at which ε₁ rises through zero with an ε₂ under 2, or under 5 if that zero is sharp. The strongest peak of energy loss can lie far higher. Over 8 eV ε₁ often grazes zero, so the plasmon can be many eV wide, and another zero could have counted. Its energy hasn't been tested against measurement."], "structure": {"cell": {"a": 3.24, "c": 9.719}, "sites": [["Hf", "2g", 0, 0, 0.3341], ["Zr", "1a", 0, 0, 0], ["Ru", "1d", 0.5, 0.5, 0.5], ["Ru", "2h", 0.5, 0.5, 0.1688]], "relaxed_in": "r²SCAN", "starting_structure": "a calculated one from the Open Quantum Materials Database"}, "values": {"unscreened_plasma_energy_of_free_electrons_eV": 4.35, "least_unscreened_plasma_energy_over_polarisations_eV": 4.23, "polarisation_of_plasmon_and_onset": "none, as they are those of the mean ε", "lowest_plasmon_eV": 12.57, "interband_onset_eV": null, "reflectance_percent": {"450 nm": 47, "550 nm": 50, "633 nm": 53, "650 nm": 54}, "permittivity_at_633_nm": {"ε1": 6.7, "ε2": 24}, "interband_ε2": {"0.5 eV": 24, "0.75 eV": 37, "1 eV": 26, "1.25 eV": 24, "1.5 eV": 22, "2 eV": 23, "3 eV": 18, "5 eV": 17}, "colour_CIELAB": {"L*": 76, "a*": 2, "b*": 3, "C*": 4}, "sunlight_absorbed_by_an_opaque_piece_percent": 47, "daylight_through_a_10_nm_film_percent": 22, "width_of_hyperbolic_range_eV": 0.0, "absorption_of_a_small_sphere_in_water_um2_per_um3": {"400 to 700 nm": 11, "700 to 1350 nm": 4.7}, "mean_interband_ε2_from_800_to_2500_nm": 28}, "ground_state": {"method": "r²SCAN", "program": "dft", "energy_above_hull_meV_per_atom": 1, "magnetic_order": "none"}, "notes_on_the_results": {"notes": ["The free electrons' plasma energy is 4.35 eV (4.4 across c and 4.2 along c). The mean ε₁ first rises through zero at 0.91 eV, but with an ε₂ of 31 that is too damped to count as a plasmon. The lowest zero that is sharp, or has little loss, is the plasmon at 12.57 eV.", "Up to 8 eV, the mean ε₂ of the transitions between bands has local peaks of 38 at 0.7 eV, 23 at 4.0 eV and 13 at 6.2 eV. It is already over 1 at 0.3 eV, the lowest energy that is looked at, so no onset is given. A clear window, in which it stays under 1 just above the plasmon, is looked for only where the plasmon lies under 5 eV.", "The absorption of a small sphere of it in water has no strong, clear peak between 0.5 and 5 eV, but rises to 32 μm² per μm³ by 5 eV. The sphere's plasmon needs ε₁ near −3.5 and a small ε₂.", "From 4.79 eV to 4.84 eV, ε₁ is negative for one polarisation and positive for another. But to count as hyperbolic it has to be larger in size than ε₂ in both, and no such range is 0.05 eV wide. Within that stretch it comes nearest at 4.80 eV, where ε is −0.42 + 16i across c and 0.12 + 16i along c."]}, "run_times": {"this_property": ["r²SCAN single point with independent-particle optics (6 atoms, 588 k-points, 147-point k-mesh for the optics, 118 bands, k·p interpolation between the k-points): 70 s on 4 vCPUs (AMD EPYC)."]}}